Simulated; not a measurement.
{"formula": "MgZnTe2", "space_group": "Pmn2_1", "property": "refractive index and optical absorption", "method": {"name": "r²SCAN+rVV10 by independent particles, moved to HSE06's gap, without excitons, local fields, phonons or spin–orbit coupling", "program": "dft", "known_error": "In our tests on 54 crystals with direct gaps over 1.2 eV, it missed the refractive index measured below the gap by 3% on average, while Abbe numbers were about a quarter too high, and absorption near the edge was often only half the measured."}, "notes": ["The onsets share the error of HSE06's gap. In our tests on 150 semiconductors to which it gave 1 to 4 eV, HSE06 missed the measured gap by 0.3 eV on average, and was up to about 1 eV too narrow in ionic ones.", "The remaining notes are on the crystal's structure and ground state.", "The gap in r²SCAN+rVV10 is typically 20 to 30% too narrow, by our tests.", "With spin–orbit coupling a gap in r²SCAN+rVV10 is usually too narrow, so it needn't be nearer the real one than the gap without."], "caution": "Some of these results are doubtful; see the notes after them.", "values": {"refractive_index_at_long_wavelengths": 2.49, "electronic_permittivity": 6.2, "refractive_index_at_589_nm": 2.69, "refractive_index_at_589_nm_by_polarisation": {"along a": 2.71, "along b": 2.67, "along c": 2.68}, "birefringence_at_long_wavelengths": 0.015, "birefringence_at_589_nm": 0.032, "abbe_number": null, "onset_of_direct_absorption_at_1_per_μm_eV": 2.76, "onset_above_band_gap_eV": 0.05, "onset_of_direct_absorption_at_10_per_μm_eV": 3.43, "direct_absorption_at_589_nm_per_μm": 0, "efficiency_of_an_ideal_solar_cell_0.5_μm_thick_by_direct_absorption_percent": 7.6}, "structure": {"cell": {"a": 4.408, "b": 8.892, "c": 6.26}, "sites": [["Mg", "2a", 0, 0.1315, 0], ["Zn", "2a", 0, 0.6169, 0.0024], ["Te", "2a", 0, 0.3843, 0.2641], ["Te", "2a", 0, 0.8656, 0.2341]], "relaxed_in": "r²SCAN+rVV10", "starting_structure": "a calculated one from the Alexandria database"}, "ground_state": {"method": "r²SCAN+rVV10", "program": "dft", "energy_above_hull_meV_per_atom": 15, "magnetic_order": "none"}, "notes_on_the_results": {"notes": ["Every transition is moved up by 0.38 eV, which makes the least direct gap 2.70 eV, as in HSE06. That is also its band gap.", "The transition across r²SCAN+rVV10's least direct gap, at Γ, is allowed: its Kane energy 2|p|²/m is 9.09 eV, as a mean over polarisations (15 along a, 0.00 along b and 13 along c). That is summed over the 2 transitions within about 0.03 eV of the lowest. Another strong transition lies only 0.06 eV higher, and isn't counted.", "The polarisations' onsets lie close together: their spread, from where one reaches 1 per μm to where all do, is 0.07 eV.", "Up to 10 eV, the mean ε₂, smoothed, has peaks of 16 at 5.1 eV and 9.7 at 6.6 eV.", "The mean index rises by 0.1883 from 656 to 486 nm, for an Abbe number of 9.0, which doesn't count, since the crystal absorbs at or near those wavelengths.", "Sunlight (AM1.5G) offers 4.0 mA/cm² above the band gap of 2.70 eV, of which a film 500 nm thick on a mirror, with no reflection at its front, absorbs 3.5. With only the radiative loss of a perfect absorber with that gap, a film's efficiency would be 7.6%.", "Spin–orbit coupling, which is left out, narrows the least direct gap by 0.28 eV, and may move the onsets by as much."]}, "run_times": {"this_property": ["HSE06 single point with band energies (8 atoms, 54 k-points, bands at 4 k-points): 23 s on 16 vCPUs (AMD EPYC).", "r²SCAN+rVV10 single point with independent-particle optics, 2 runs (8 atoms, 80 k-points): 34 s (1 k-point for the optics, 16 empty bands) and 5.1 min (44 empty bands) on 4 vCPUs (AMD EPYC).", "Together these used 29 vCPU-minutes."]}}